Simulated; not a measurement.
{"material": "amorphous B₄₄Si₃₄Na₂₂ oxide", "nominal_atomic_percent": {"B": 17.96, "Na": 8.98, "O": 59.18, "Si": 13.88}, "how_its_cells_were_made": "The learned potential PET-MAD-S 1.6 cooled 6 melts of about 100 atoms (starting temperature 3900 to 4400 K) at 110 to 120 K/ps, with its pressure corrected to DFT's, to 45% of their starting temperature, and then to 300 K in a few ps. VASP, in r²SCAN+rVV10 without spin, then relaxed each glass's atoms and volume at 0 K. Springs kept the hot anions from pairing. So fast a quench leaves more disorder than a real glass has, and the composition may really crystallise or unmix.", "caution": "Some of these results are doubtful; see the notes after them.", "cell": "Number 6 of 6. One cell's values scatter about the glass's.", "atoms_in_the_cell": {"B": 17, "Na": 9, "O": 58, "Si": 14}, "structure": {"method": "A learned potential's quench, last relaxed in r²SCAN+rVV10 by our DFT code.", "cubic_cell_side_angstrom": 10.97, "positions_angstrom": {"B": [[3.52, 10.75, 2.47], [3.86, 6.89, 7.86], [5.76, 9.14, 10.31], [9.52, 4.18, 1.62], [4.52, 2.48, 2.63], [8.01, 7.94, 4.1], [0.38, 9.73, 1.38], [0.26, 3.51, 8.08], [4.02, 8.93, 6.47], [10.63, 10.12, 10.01], [5.63, 7.58, 4.93], [8.58, 1.85, 9.75], [6.49, 5.13, 9.98], [2.45, 6.02, 3.52], [8.84, 10.31, 4.33], [6.26, 0.15, 8.9], [0.97, 0.78, 2.66]], "Na": [[6.76, 3.36, 7.93], [8.94, 1.15, 1.83], [5.95, 1.94, 0.09], [7.46, 2.5, 4.04], [1.24, 3.17, 4.42], [3.22, 10.18, 10.44], [6.81, 4.47, 1.59], [5.98, 10.53, 4.16], [7.87, 1.13, 6.74]], "O": [[3.9, 6.42, 9.13], [8.97, 2.45, 8.71], [6.92, 5.72, 8.76], [1.17, 2.11, 2.12], [3.73, 6.02, 6.84], [5.8, 1.38, 5.41], [6.68, 3.89, 10.29], [3.57, 10.19, 6.33], [1.1, 2.49, 8.43], [4.71, 10.43, 2.33], [2.6, 0.38, 8.51], [1.0, 9.34, 4.65], [8.15, 3.27, 6.05], [8.29, 7.88, 8.05], [4.66, 8.4, 5.41], [8.31, 6.63, 3.88], [0.05, 0.23, 9.28], [0.71, 8.62, 2.09], [8.09, 0.22, 3.75], [1.12, 0.2, 6.48], [8.91, 8.93, 3.98], [4.68, 8.4, 10.77], [0.72, 6.06, 0.03], [10.91, 7.0, 4.05], [7.31, 10.34, 8.32], [6.0, 1.37, 8.58], [7.01, 8.61, 10.23], [3.77, 2.17, 1.45], [8.17, 1.15, 10.73], [6.72, 8.27, 4.48], [3.06, 5.2, 4.42], [9.03, 5.56, 7.12], [10.77, 3.55, 6.8], [9.47, 9.48, 9.75], [1.99, 1.36, 10.73], [5.8, 6.0, 10.89], [5.77, 2.82, 2.52], [3.88, 8.26, 7.67], [4.8, 3.83, 5.8], [9.98, 4.03, 0.3], [8.74, 3.34, 2.24], [3.8, 2.33, 3.83], [9.97, 4.73, 4.76], [2.43, 7.38, 3.68], [9.31, 6.16, 9.76], [10.97, 10.93, 1.93], [2.27, 10.92, 2.51], [9.73, 10.63, 5.39], [5.49, 6.23, 4.87], [3.23, 1.8, 6.26], [2.15, 3.93, 0.39], [1.79, 5.39, 2.49], [9.91, 5.42, 2.18], [0.66, 0.93, 4.04], [5.47, 10.41, 9.88], [0.49, 9.61, 0.01], [3.27, 6.37, 0.67], [0.16, 4.56, 8.92]], "Si": [[9.37, 4.22, 6.22], [0.97, 8.13, 3.61], [1.95, 5.46, 0.87], [4.44, 6.79, 10.61], [8.06, 9.12, 9.07], [2.25, 2.42, 0.96], [1.37, 1.17, 9.25], [4.28, 5.31, 5.5], [0.35, 10.75, 5.13], [4.52, 2.26, 5.33], [8.41, 6.29, 8.41], [9.77, 5.92, 3.7], [10.51, 5.18, 10.26], [2.67, 0.43, 6.88]]}}, "density": {"method": "The volume that VASP's r²SCAN+rVV10 gave after the learned potential's quench.", "known_error": "It was 4% from the measured density (root mean square) in 45 oxide glasses and dense films.", "g_per_cm3": 2.15}, "thermal_conductivity": {"method": "Calculated by the harmonic theory of Allen and Feldman, in r²SCAN+rVV10 without spin, by our plane-wave PAW DFT code. That relaxed the cell's atoms again at its volume, to 0.003 eV/Å, and found its force constants by perturbation theory, at 500 eV and Γ. They were interpolated to 4×4×4 wavevectors, with the long-ranged forces of the Born charges. A mode's diffusivity sums its couplings to the others by the heat flux, and we gave that sum's delta function a Gaussian's standard deviation of 1.5 meV, which is four spacings of the lower half of the modes. The modes have Bose–Einstein statistics, and the structure is frozen at every temperature. Anharmonicity, the long free paths of sound waves, any electrons' heat and a film's interfaces are left out.", "known_error": "It usually reads low, and it failed its check on films. For about 55 bulk oxide glasses at room temperature, it gave a median 0.8 of the measured value, and 0.65 to 1.1 for eight in ten. About a quarter of those were measured as diffusivities, which we multiplied by our own heat capacities. For 19 oxide and nitride films the median was 0.8 too, but that range was 0.5 to 1.6, and it predicted the changes between one laboratory's films no better than assuming none. In–Zn and In–Ga–Zn oxides read 0.45 to 0.75, and no oxide of Hf or Zr could be checked. Other temperatures are nearly unchecked, and the cold values can be much lower still, as Si₃N₄'s was at 100 K.", "cautions": ["Some of these results are doubtful; see the notes after them."], "at_300_k_w_per_m_k": 0.662, "along_x_y_and_z_at_300_k_w_per_m_k": [0.604, 0.756, 0.626], "by_temperature_w_per_m_k": {"100 K": 0.361, "150 K": 0.477, "200 K": 0.558, "250 K": 0.617, "300 K": 0.662, "400 K": 0.727, "500 K": 0.771, "600 K": 0.802}, "notes_on_the_results": {"cautions": ["In this cell, some interpolated modes away from Γ are imaginary, and are left out."]}}, "dielectric_response": {"method": "Perturbation theory in r²SCAN+rVV10 by our DFT code, on a shifted 2×2×2 mesh, with the ions' part from the harmonic modes at Γ. One soft mode can dominate that part in a cell.", "known_error": "These weren't themselves checked against measurements. In 356 oxide cells both constants were a median 2% above those of a method in VASP, whose static constant erred by about 25% against measured oxides. That one was 1.6 to 1.8 times too high for five of nine films with much La or Zr, and only 0.4 to 0.6 of the four highest measured constants, those of Nb₂O₅, SrTa₂O₆, LaLuO₃ and a bismuth borate.", "electronic_dielectric_constant": 2.18, "static_dielectric_constant": 5.09, "mean_born_charges_e": {"B": 2.08, "Na": 1.08, "O": -1.56, "Si": 3.22}}, "notes_on_the_results": {"caution": ["In this cell, as last relaxed in r²SCAN+rVV10 by our DFT code, boron has only two neighbours within 2 Å at 2 of 17 sites. The learned potential's fast quench often leaves such atoms, which a real glass needn't have. In r²SCAN+rVV10, cells with them typically have a harmonic mode at 1,800 to 2,100 cm⁻¹, which cells without them lack."]}, "run_times": ["r²SCAN+rVV10 relaxation, perturbation theory with a field and Allen–Feldman sums in our DFT code (98 atoms): 385 s on 16 vCPUs (AMD EPYC)."]}